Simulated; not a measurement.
{"material": "Ta₃Sb on 6H-SiC(0001)", "family": "contacts to silicon carbide", "design": {"semiconductor": "6H-SiC", "face": "(0001)", "contact": "Ta3Sb"}, "name": "Ta₃Sb on 6H-SiC(0001)", "semiconductor": "6H-SiC", "semiconductor_face": "(0001)", "contact": "Ta3Sb", "contact_structure": "relaxed from COD 1538657", "contact_space_group": "Pm-3n", "spin": "none, so any magnetic order is left out", "terminating_element": null, "segregated_element": null, "method": "Periodic cells of alternating semiconductor and contact, each with two interfaces and its own orientation of the contact, which takes the strain. The learned potential PET-MAD chose each cell's endings and arrangement. Our DFT code then relaxed all but the semiconductor's middle in r²SCAN (PAW, 480 eV). A barrier joins r²SCAN's Fermi level to the bulk's HSE06 band edges through the electrostatic potential in that middle, with spin–orbit coupling in the valence edge. It is the named face's, and the interface energy is the mean of that face's and the opposite one's. The interface energy is against the bulk semiconductor and the strained contact, whose strain energy is the learned potential's, at the chemical potentials given, which are in the middle of any range that is left free, and against the pure element for any added atoms. That with no reservoir has each cell at the potentials that favour it least, of those that the two crystals allow. A relaxation has settled once its forces are under 0.12 eV/Å and the next step promises under 0.03 eV, or once they are under 0.35 eV/Å and two steps have gained under 0.03 eV.", "check_against_measurements": {"summary": "This method failed its comparison with measurements on such contacts. Against 8 published barriers of cleanly laid or reacted contacts on bare 6H-SiC, it was 0.39 eV off (root mean square), and 0.18 eV too high on average. Seven more, on oxygen-covered 3C-SiC, were 0.71 eV too low. Over all 15, the difference between two contacts was 0.51 eV off, which is worse than the 0.41 eV of predicting none, and had the right sign in only 12 of 23 pairs that differ by 0.2 eV or more. Most compounds, and interface energies, are unchecked. The calculated gaps are 0.11 to 0.14 eV under the measured ones in Hara's thesis (Kyoto University). So these values are this method's, and aren't known to be a real contact's.", "properties": {}}, "notes": ["with one cell, the barrier is that of the arrangement found, and another search could give a different one", "on this polar face the barrier is rough, as the potential's slope in the semiconductor's middle is followed in a straight line to the face", "every interface is clean and at 0 K; the search lets the outer 3 to 4 Å of each crystal mix, which for a reactive metal can take up most or all of the contact, as that may be only 11 Å thick", "the search is short and can miss the lowest arrangement, and the barriers have no image lowering or band bending", "the k-mesh is shifted to leave out the zone's centre, so states at a band's very edge aren't sampled; a negative barrier means that the Fermi level lies in the band, and its size is rough", "VASP supplied the band edges' small steps from the k-mesh to the true extrema, and the spin–orbit shift", "the search could add or remove outer atoms, so the element that meets the contact needn't be the one that usually ends this face"], "electron_barrier_eV": 0.64, "hole_barrier_eV": 2.27, "hse06_band_gap_eV": 2.91, "interface_energy_J_per_m2": 1.72, "interface_energy_with_no_reservoir_J_per_m2": 2.08, "values_are": "means over the cells", "cells_without_a_result": 0, "barrier_standard_error_eV": 0.27, "barrier_standard_error_is": "from the 0.27 eV by which such a contact's cells usually scatter", "chemical_potentials_against_the_elements_eV": {"Si": -0.36, "C": -0.36, "Ta": -0.11, "Sb": -0.33}, "cells": [{"contact_face": "(210)", "contact_strains_percent": [4.4, 1.1], "area_angstrom2": 65.6, "formula": "C65Sb11Si72Ta37", "electron_barrier_eV": 0.64, "hole_barrier_eV": 2.27, "interface_energy_J_per_m2": 1.72, "rough_electron_barrier_at_the_opposite_face_eV": 1.49, "k_mesh": [6, 2, 1], "largest_force_eV_per_angstrom": 0.098, "relaxation_settled": true, "thickest_mixed_layer_angstrom": 1.2, "contact_atoms": 48, "contact_atoms_over_3.6_angstrom_from_the_semiconductors": 29, "structure_from_the_learned_potential": {"lattice_angstrom": [[0.0, 5.329, 0.0], [-12.307, 0.0, 0.0], [4.08, 2.381, 36.085]], "species": ["Ta", "Ta", "Ta", "Sb", "Ta", "Ta", "Sb", "Ta", "Sb", "Ta", "Ta", "Ta", "Ta", "Ta", "Si", "Ta", "Si", "Si", "Si", "Si", "Si", "Si", "Si", "C", "C", "C", "C", "C", "C", "C", "C", "Si", "Si", "Si", "Si", "Si", "Si", "Si", "Si", "C", "C", "C", "C", "C", "C", "C", "C", "Si", "Si", "Si", "Si", "Si", "Si", "Si", "Si", "C", "C", "C", "C", "C", "C", "C", "C", "Si", "Si", "Si", "Si", "Si", "Si", "Si", "Si", "C", "C", "C", "C", "C", "C", "C", "C", "Si", "Si", "Si", "Si", "Si", "Si", "Si", "Si", "C", "C", "C", "C", "C", "C", "C", "C", "Si", "Si", "Si", "Si", "Si", "Si", "Si", "Si", "C", "C", "C", "C", "C", "C", "C", "C", "Si", "Si", "Si", "Si", "Si", "Si", "Si", "Si", "C", "C", "C", "C", "C", "C", "C", "C", "Si", "Si", "Si", "Si", "Si", "Si", "Si", "Si", "C", "C", "C", "C", "C", "C", "C", "C", "Si", "Si", "Si", "Si", "Si", "Si", "Si", "Si", "Ta", "C", "Ta", "Ta", "Ta", "Ta", "Sb", "Ta", "Sb", "Ta", "Sb", "Ta", "Ta", "Ta", "Ta", "Ta", "Sb", "Ta", "Ta", "Ta", "Sb", "Ta", "Ta", "Ta", "Sb", "Ta", "Ta", "Ta", "Sb", "Ta", "Ta", "Ta", "Sb", "Ta"], "cartesian_positions_angstrom": [[-9.413, 3.846, -14.311], [-0.373, 2.49, -14.305], [-9.443, 1.158, -14.29], [-3.362, 2.407, -14.283], [-6.384, 2.433, -14.145], [-2.086, 5.127, -13.758], [-6.98, 5.085, -13.017], [-12.006, 5.246, -12.527], [-10.783, 2.596, -12.213], [-4.4, 3.631, -11.89], [-4.529, 0.976, -11.851], [-1.649, 2.602, -11.824], [-7.796, 2.454, -11.746], [-9.414, 5.263, -11.439], [-2.14, 5.318, -11.21], [-12.1, 1.492, -10.003], [-6.005, 2.102, -9.883], [-3.153, 1.972, -9.87], [-5.211, 4.688, -9.752], [-7.622, 4.387, -9.719], [-9.406, 1.84, -9.677], [-0.911, 4.1, -9.674], [-10.865, 4.189, -9.603], [-3.086, 1.812, -7.969], [-6.146, 1.837, -7.95], [-4.658, 4.511, -7.925], [-1.503, 4.386, -7.879], [-7.721, 4.44, -7.831], [-12.298, 1.72, -7.825], [-9.215, 1.766, -7.8], [-10.758, 4.395, -7.74], [-3.072, 0.003, -7.353], [-4.62, 2.715, -7.293], [-1.519, 2.622, -7.252], [-6.179, 0.051, -7.255], [-7.686, 2.675, -7.233], [-12.301, 5.302, -7.193], [-9.237, 5.312, -7.198], [-10.779, 2.615, -7.174], [-9.229, -0.003, -5.317], [-10.769, 2.646, -5.3], [-6.157, 5.354, -5.36], [-7.682, 2.668, -5.342], [-3.075, 5.334, -5.414], [-4.611, 2.68, -5.387], [-0.006, -0.016, -5.311], [-1.548, 2.652, -5.352], [-10.769, 4.43, -4.703], [-0.007, 1.764, -4.708], [-7.686, 4.447, -4.715], [-9.223, 1.772, -4.704], [-4.612, 4.455, -4.743], [-6.146, 1.791, -4.721], [-1.55, 4.433, -4.728], [-3.081, 1.773, -4.737], [-10.768, 4.441, -2.831], [0.0, 1.776, -2.831], [-7.692, 4.441, -2.831], [-9.23, 1.776, -2.831], [-4.615, 4.441, -2.831], [-6.153, 1.776, -2.831], [-1.538, 4.441, -2.831], [-3.077, 1.776, -2.831], [0.0, 3.553, -2.204], [-1.538, 0.888, -2.204], [-9.23, 3.553, -2.204], [-10.768, 0.888, -2.204], [-6.153, 3.553, -2.204], [-7.692, 0.888, -2.204], [-3.077, 3.553, -2.204], [-4.615, 0.888, -2.204], [0.0, 3.553, -0.317], [-1.538, 0.888, -0.317], [-9.23, 3.553, -0.317], [-10.768, 0.888, -0.317], [-6.153, 3.553, -0.317], [-7.692, 0.888, -0.317], [-3.077, 3.553, -0.317], [-4.615, 0.888, -0.317], [-9.23, 0.0, 0.314], [-10.768, 2.664, 0.314], [-6.153, 5.329, 0.314], [-7.692, 2.664, 0.314], [-3.077, 5.329, 0.314], [-4.615, 2.664, 0.314], [0.0, 0.0, 0.314], [-1.538, 2.664, 0.314], [-9.23, 0.0, 2.206], [-10.768, 2.664, 2.206], [-6.153, 5.329, 2.206], [-7.692, 2.664, 2.206], [-3.077, 5.329, 2.206], [-4.615, 2.664, 2.206], [0.0, 0.0, 2.206], [-1.538, 2.664, 2.206], [0.0, 3.553, 2.831], [-1.538, 0.888, 2.831], [-9.23, 3.553, 2.831], [-10.768, 0.888, 2.831], [-6.153, 3.553, 2.831], [-7.692, 0.888, 2.831], [-3.077, 3.553, 2.831], [-4.615, 0.888, 2.831], [-0.006, 3.551, 4.729], [-1.538, 0.885, 4.73], [-9.232, 3.554, 4.722], [-10.771, 0.89, 4.725], [-6.149, 3.556, 4.722], [-7.691, 0.888, 4.721], [-3.073, 3.552, 4.731], [-4.611, 0.892, 4.724], [-10.775, 4.442, 5.338], [-0.004, 1.775, 5.351], [-7.691, 4.438, 5.339], [-9.229, 1.777, 5.338], [-4.609, 4.447, 5.344], [-6.154, 1.779, 5.336], [-1.54, 4.441, 5.361], [-3.072, 1.775, 5.353], [-6.153, 1.777, 7.226], [-10.779, 4.443, 7.23], [-9.228, 1.772, 7.233], [-7.692, 4.433, 7.236], [-4.605, 4.454, 7.239], [-12.312, 1.778, 7.254], [-3.067, 1.777, 7.26], [-1.54, 4.446, 7.28], [-4.617, 2.673, 7.835], [-9.239, 5.318, 7.835], [-6.152, 5.332, 7.848], [-10.766, 2.668, 7.846], [-7.688, 2.653, 7.86], [-12.3, 5.334, 7.885], [-1.534, 2.669, 7.897], [-3.08, 0.009, 7.901], [-4.617, 2.685, 9.707], [-10.766, 2.666, 9.73], [-6.158, 0.006, 9.74], [-9.262, 5.297, 9.726], [-7.69, 2.635, 9.766], [-12.296, 0.012, 9.802], [-1.542, 2.685, 9.829], [-3.08, 0.049, 9.846], [-7.711, 4.441, 10.317], [-9.276, 1.726, 10.337], [-4.651, 4.43, 10.385], [-12.264, 1.798, 10.381], [-6.103, 1.781, 10.412], [-1.52, 4.477, 10.425], [-3.122, 1.855, 10.427], [-10.773, 4.403, 10.422], [-7.818, 2.551, 12.229], [-3.255, 1.963, 12.295], [-9.221, 5.226, 12.405], [-12.214, 0.156, 12.422], [-3.219, 5.088, 12.473], [-1.209, 2.74, 12.476], [-6.328, 4.993, 12.873], [-5.286, 2.275, 13.182], [-10.366, 2.385, 13.64], [-2.947, 2.091, 14.474], [-1.477, 4.682, 14.846], [-10.678, 4.995, 14.864], [-7.757, 3.63, 14.971], [-4.496, 4.811, 14.956], [-7.846, 0.988, 14.948], [-0.38, 2.028, 15.43], [-5.349, 2.189, 16.091], [-10.248, 2.221, 16.61], [-5.974, 4.863, 17.201], [-2.821, 0.817, 17.206], [-9.017, 4.899, 17.257], [-2.849, 3.478, 17.224], [-12.04, 4.84, 17.192], [-7.788, 2.23, 17.775], [-0.414, 2.176, 18.365], [-5.358, 2.187, 18.996], [-1.098, 4.836, 19.528], [-10.3, 0.868, 19.53], [-4.096, 4.845, 19.511], [-10.293, 3.522, 19.508], [-7.153, 4.876, 19.554], [-2.898, 2.172, 20.135], [-7.823, 2.213, 20.675], [-0.498, 2.118, 21.306]]}, "structure_relaxed_in_r2scan": {"lattice_angstrom": [[0.0, 5.329, 0.0], [-12.307, 0.0, 0.0], [4.007, 2.199, 36.143]], "species": ["Ta", "Ta", "Ta", "Sb", "Ta", "Ta", "Sb", "Ta", "Sb", "Ta", "Ta", "Ta", "Ta", "Ta", "Si", "Ta", "Si", "Si", "Si", "Si", "Si", "Si", "Si", "C", "C", "C", "C", "C", "C", "C", "C", "Si", "Si", "Si", "Si", "Si", "Si", "Si", "Si", "C", "C", "C", "C", "C", "C", "C", "C", "Si", "Si", "Si", "Si", "Si", "Si", "Si", "Si", "C", "C", "C", "C", "C", "C", "C", "C", "Si", "Si", "Si", "Si", "Si", "Si", "Si", "Si", "C", "C", "C", "C", "C", "C", "C", "C", "Si", "Si", "Si", "Si", "Si", "Si", "Si", "Si", "C", "C", "C", "C", "C", "C", "C", "C", "Si", "Si", "Si", "Si", "Si", "Si", "Si", "Si", "C", "C", "C", "C", "C", "C", "C", "C", "Si", "Si", "Si", "Si", "Si", "Si", "Si", "Si", "C", "C", "C", "C", "C", "C", "C", "C", "Si", "Si", "Si", "Si", "Si", "Si", "Si", "Si", "C", "C", "C", "C", "C", "C", "C", "C", "Si", "Si", "Si", "Si", "Si", "Si", "Si", "Si", "Ta", "C", "Ta", "Ta", "Ta", "Ta", "Sb", "Ta", "Sb", "Ta", "Sb", "Ta", "Ta", "Ta", "Ta", "Ta", "Sb", "Ta", "Ta", "Ta", "Sb", "Ta", "Ta", "Ta", "Sb", "Ta", "Ta", "Ta", "Sb", "Ta", "Ta", "Ta", "Sb", "Ta"], "cartesian_positions_angstrom": [[-9.303, 3.953, -14.334], [-0.301, 2.563, -14.292], [-9.34, 1.257, -14.32], [-3.286, 2.484, -14.314], [-6.294, 2.545, -14.164], [-1.974, 5.211, -13.801], [-6.906, 5.208, -13.037], [-11.93, 5.349, -12.568], [-10.655, 2.715, -12.229], [-4.394, 3.775, -11.98], [-4.467, 1.108, -11.876], [-1.596, 2.706, -11.812], [-7.687, 2.557, -11.662], [-9.388, 5.42, -11.448], [-2.072, 5.411, -11.254], [-12.049, 1.633, -10.058], [-6.214, 1.567, -9.808], [-3.125, 2.027, -9.878], [-5.178, 4.71, -9.795], [-7.656, 4.428, -9.727], [-9.358, 1.945, -9.654], [-0.891, 4.167, -9.677], [-10.822, 4.267, -9.614], [-3.082, 1.822, -7.981], [-6.169, 1.789, -7.904], [-4.664, 4.488, -7.954], [-1.5, 4.414, -7.887], [-7.715, 4.444, -7.832], [-12.293, 1.745, -7.85], [-9.208, 1.787, -7.795], [-10.748, 4.431, -7.746], [-3.076, 0.01, -7.374], [-4.63, 2.696, -7.314], [-1.514, 2.644, -7.266], [-6.173, 0.021, -7.223], [-7.689, 2.682, -7.218], [-12.292, 5.334, -7.2], [-9.229, 5.332, -7.199], [-10.779, 2.645, -7.188], [-9.227, 0.002, -5.314], [-10.772, 2.654, -5.305], [-6.155, 5.341, -5.338], [-7.683, 2.667, -5.327], [-3.075, 5.336, -5.422], [-4.617, 2.674, -5.392], [-0.006, -0.009, -5.315], [-1.544, 2.658, -5.358], [-10.77, 4.437, -4.708], [-0.007, 1.769, -4.712], [-7.691, 4.446, -4.711], [-9.228, 1.776, -4.706], [-4.606, 4.45, -4.746], [-6.148, 1.787, -4.721], [-1.548, 4.439, -4.735], [-3.079, 1.776, -4.748], [-10.768, 4.441, -2.831], [0.0, 1.776, -2.831], [-7.692, 4.441, -2.831], [-9.23, 1.776, -2.831], [-4.615, 4.441, -2.831], [-6.153, 1.776, -2.831], [-1.538, 4.441, -2.831], [-3.077, 1.776, -2.831], [0.0, 3.553, -2.204], [-1.538, 0.888, -2.204], [-9.23, 3.553, -2.204], [-10.768, 0.888, -2.204], [-6.153, 3.553, -2.204], [-7.692, 0.888, -2.204], [-3.077, 3.553, -2.204], [-4.615, 0.888, -2.204], [0.0, 3.553, -0.317], [-1.538, 0.888, -0.317], [-9.23, 3.553, -0.317], [-10.768, 0.888, -0.317], [-6.153, 3.553, -0.317], [-7.692, 0.888, -0.317], [-3.077, 3.553, -0.317], [-4.615, 0.888, -0.317], [-9.23, 0.0, 0.314], [-10.768, 2.664, 0.314], [-6.153, 5.329, 0.314], [-7.692, 2.664, 0.314], [-3.077, 5.329, 0.314], [-4.615, 2.664, 0.314], [0.0, 0.0, 0.314], [-1.538, 2.664, 0.314], [-9.23, 0.0, 2.206], [-10.768, 2.664, 2.206], [-6.153, 5.329, 2.206], [-7.692, 2.664, 2.206], [-3.077, 5.329, 2.206], [-4.615, 2.664, 2.206], [0.0, 0.0, 2.206], [-1.538, 2.664, 2.206], [0.0, 3.553, 2.831], [-1.538, 0.888, 2.831], [-9.23, 3.553, 2.831], [-10.768, 0.888, 2.831], [-6.153, 3.553, 2.831], [-7.692, 0.888, 2.831], [-3.077, 3.553, 2.831], [-4.615, 0.888, 2.831], [-0.006, 3.552, 4.724], [-1.538, 0.884, 4.728], [-9.232, 3.554, 4.718], [-10.772, 0.89, 4.723], [-6.15, 3.555, 4.723], [-7.692, 0.888, 4.719], [-3.073, 3.551, 4.729], [-4.612, 0.892, 4.725], [-10.775, 4.441, 5.338], [-0.005, 1.778, 5.352], [-7.692, 4.438, 5.34], [-9.23, 1.778, 5.34], [-4.608, 4.446, 5.349], [-6.155, 1.778, 5.342], [-1.541, 4.44, 5.363], [-3.07, 1.774, 5.357], [-6.156, 1.779, 7.23], [-10.78, 4.44, 7.221], [-9.229, 1.773, 7.231], [-7.692, 4.433, 7.232], [-4.604, 4.452, 7.242], [-12.313, 1.779, 7.246], [-3.069, 1.781, 7.259], [-1.54, 4.445, 7.274], [-4.617, 2.671, 7.85], [-9.244, 5.316, 7.829], [-6.152, 5.33, 7.852], [-10.77, 2.667, 7.855], [-7.692, 2.655, 7.868], [-12.3, 5.336, 7.876], [-1.534, 2.671, 7.905], [-3.073, 0.014, 7.908], [-4.614, 2.679, 9.72], [-10.767, 2.656, 9.73], [-6.162, -0.008, 9.739], [-9.263, 5.292, 9.704], [-7.69, 2.629, 9.786], [-12.278, 0.015, 9.769], [-1.537, 2.684, 9.828], [-3.064, 0.052, 9.852], [-7.725, 4.443, 10.327], [-9.295, 1.706, 10.36], [-4.638, 4.431, 10.379], [-12.26, 1.788, 10.408], [-6.099, 1.76, 10.408], [-1.48, 4.486, 10.458], [-3.117, 1.863, 10.468], [-10.774, 4.392, 10.452], [-7.82, 2.526, 12.222], [-3.285, 2.193, 12.324], [-9.182, 5.136, 12.465], [-12.205, 0.135, 12.531], [-3.281, 4.908, 12.536], [-1.185, 2.759, 12.505], [-6.293, 4.874, 12.93], [-5.303, 2.181, 13.258], [-10.242, 2.19, 13.789], [-2.939, 2.049, 14.508], [-1.476, 4.622, 14.914], [-10.703, 4.82, 14.845], [-7.703, 3.534, 15.022], [-4.49, 4.748, 15.02], [-7.772, 0.885, 14.998], [-0.366, 1.945, 15.437], [-5.308, 2.1, 16.174], [-10.241, 2.104, 16.682], [-5.957, 4.78, 17.269], [-2.794, 0.732, 17.257], [-9.004, 4.795, 17.287], [-2.82, 3.401, 17.267], [-12.016, 4.746, 17.225], [-7.772, 2.139, 17.798], [-0.402, 2.087, 18.396], [-5.344, 2.105, 19.057], [-1.086, 4.754, 19.566], [-10.29, 0.771, 19.538], [-4.072, 4.769, 19.553], [-10.283, 3.423, 19.547], [-7.138, 4.783, 19.609], [-2.873, 2.105, 20.163], [-7.804, 2.114, 20.693], [-0.479, 2.012, 21.336]]}}], "notes_on_the_results": {"notes": ["the search could add or remove atoms at the chemical potentials given, as if from a reservoir, and the interface energy includes what that gained; had the two crystals been their only source, with pure elements left over, the same cells would give 2.08 J/m², or less if those elements reacted in turn"]}, "run_times": ["structure search with the learned potential PET-MAD (185 atoms): 730 s on 16 vCPUs (AMD EPYC).", "r²SCAN relaxation in our DFT code (185 atoms): 1,137 s on 16 vCPUs (Intel Xeon).", "r²SCAN single point in our DFT code (185 atoms): 706 s on 16 vCPUs (Intel Xeon)."]}